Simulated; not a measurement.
{"guest": "Pt", "face": "Rh(100)", "about": "Pt in place of Rh, from the face inwards. That bears on whether it gathers at the face of a growing film of Rh, or is buried in it.", "method": "Plane-wave PAW DFT in VASP 6.6.1, with its usual datasets at 450 eV. rev-vdW-DF2 made the structures, from the proposals of the learned potential PET-MAD. RPBE, BEEF-vdW and r²SCAN+rVV10 are single points on those, with all lengths scaled to each one's own lattice. The face is an ideal one, in a small cell with no other defect, and energies are electronic unless they say otherwise. The slab is Rh48, 9.4 Å thick with its lowest 16 atoms held, in a cell of 0.58 nm² by 23 Å. Its k-mesh is 3×3 for structures and 5×5 for energies, which are extrapolated from a Gaussian smearing of 0.2 eV, and have a dipole correction. The slab's runs have no spin, and each state was tested for a magnet from one start in rev-vdW-DF2. Against rev-vdW-DF2's, lengths are +1.2% in RPBE, +1.2% in BEEF-vdW, -0.3% in r²SCAN+rVV10. The guest is counted from solid Pt, and the atom that it replaces from solid Rh.", "search": "One Rh atom was replaced in each of 3 of its planes. At each site, PET-MAD relaxed 32 starts up to 1.5 Å off the site, and DFT the lowest one or two that stayed within 2.4 Å of it and left the other atoms on theirs. Any structure in which whole planes of the film had slid was set aside, even if lower, since these values are for the unfaulted film. The guest may be lower between the atoms, on top of the face, or where a neighbour has filled the site, none of which is sought here, and nor is any barrier.", "known_errors": ["Our check against measurements, mostly quoted ones, had only lone atoms in pure metals, with no halogen and only two on a lattice site. It added the interstitials' zero-point energies. For the deepest H's energy against the enthalpy of solution in the bulk, in 14 cases (H), rev-vdW-DF2 was off by a mean 0.11 eV (24% of their mean size), and by 21% in the changes between them, which met our mark. The first figure is 42% in RPBE, 52% in BEEF-vdW and 23% in r²SCAN+rVV10. For the face's state against the deepest, beside the enthalpy of segregation, in 15 cases (C, S, Si and H), rev-vdW-DF2 was off by a mean 0.29 eV (23% of their mean size), and by 56% in the changes between them, which missed our mark. The first figure is 25% in RPBE, 25% in BEEF-vdW and 30% in r²SCAN+rVV10. Those on a lattice site were off by 0.70 eV (50%) and 0.75 eV (79%), against measurements that we had marked beforehand as weak.", "In random samples, the differences between a case's states and tops moved by a mean 0.01 eV (1% of their mean size) and at most 0.10 eV, in 174 cases, with two more k-points each way in rev-vdW-DF2. Lone atoms' formation energies then moved by a mean 0.01 eV (1% of their mean size) and at most 0.14 eV, in 171 cases. The Bader charges' grid wasn't tested.", "Our DFT code, a second code with its own datasets, differed on the energies between states and tops by a mean 0.02 eV (1% of their mean size) and at most 0.14 eV, in 122 cases, and in r²SCAN+rVV10 by a mean 0.02 eV (1% of their mean size) and at most 0.15 eV, in 122 cases. It didn't repeat the formation energies.", "On lattice sites, a larger slab moved those differences in rev-vdW-DF2 by a mean 0.11 eV (13% of their mean size) and at most 0.53 eV, in 18 cases, and the formation energies by a mean 0.09 eV (5% of their mean size) and at most 0.59 eV, in 20 cases.", "Between the atoms, a larger slab moved those differences in rev-vdW-DF2 by a mean 0.08 eV (4% of their mean size) and at most 0.37 eV, in 9 cases, and the formation energies by a mean 0.05 eV (4% of their mean size) and at most 0.20 eV, in 9 cases.", "With three times the starts, on the same potential, 1 of 119 states and 1 of 15 tops were new or over 0.05 eV lower."], "sites": [{"site_under_the_outermost_atoms_Å": 0.0, "the_guest_lies": "in the site", "formation_energy_eV": {"rev-vdW-DF2": -0.38, "RPBE": -0.39, "BEEF-vdW": -0.35, "r²SCAN+rVV10": -0.43, "range": "0.08 eV, 21% of their mean size", "signs": "agree"}, "energy_over_that_at_3.7_Å_eV": {"rev-vdW-DF2": -0.31, "RPBE": -0.31, "BEEF-vdW": -0.31, "r²SCAN+rVV10": -0.35, "range": "0.04 eV, 12% of their mean size", "signs": "agree"}, "in_rev-vdW-DF2": {"move_off_the_site_Å": 0.06, "height_over_the_clean_face's_outermost_atoms_Å": 0.06, "nearest_neighbours_Å": {"Rh": [2.69, 2.69, 2.69, 2.69, 2.7, 2.7, 2.7, 2.7]}, "bader_charge_e": -0.3, "largest_move_of_a_film_atom_Å": 0.02, "it_and_its_neighbours_Å": "Pt 0.00 0.00 0.06; Rh 0.00 1.92 -1.83; Rh -1.92 0.00 -1.83; Rh 1.92 0.00 -1.83; Rh 0.00 -1.92 -1.83; Rh 1.91 1.91 0.01; Rh 1.91 -1.91 0.01; Rh -1.91 1.91 0.01; Rh -1.91 -1.91 0.01"}}, {"site_under_the_outermost_atoms_Å": 1.8, "the_guest_lies": "in the site", "formation_energy_eV": {"rev-vdW-DF2": 0.01, "RPBE": 0.0, "BEEF-vdW": 0.02, "r²SCAN+rVV10": 0.0, "range": "0.02 eV, of values near zero", "signs": "too near zero to tell"}, "energy_over_that_at_3.7_Å_eV": {"rev-vdW-DF2": 0.07, "RPBE": 0.07, "BEEF-vdW": 0.06, "r²SCAN+rVV10": 0.08, "range": "0.02 eV, of values near zero", "signs": "agree"}, "in_rev-vdW-DF2": {"move_off_the_site_Å": 0.0, "height_over_the_clean_face's_outermost_atoms_Å": -1.82, "nearest_neighbours_Å": {"Rh": [2.66, 2.66, 2.66, 2.66, 2.71, 2.71, 2.71, 2.71, 2.71, 2.71, 2.71, 2.71]}, "bader_charge_e": -0.21, "largest_move_of_a_film_atom_Å": 0.03, "it_and_its_neighbours_Å": "Pt 0.00 0.00 -1.82; Rh 0.00 1.92 0.02; Rh -1.92 0.00 0.02; Rh 0.00 -1.92 0.02; Rh 1.92 0.00 0.02; Rh 1.91 1.91 -1.82; Rh -1.91 1.91 -1.82; Rh -1.91 -1.91 -1.82; Rh 1.91 -1.91 -1.82; Rh -1.91 0.00 -3.74; Rh 0.00 1.91 -3.74; Rh 1.91 0.00 -3.74; Rh 0.00 -1.91 -3.74"}}, {"site_under_the_outermost_atoms_Å": 3.7, "the_guest_lies": "in the site", "formation_energy_eV": {"rev-vdW-DF2": -0.06, "RPBE": -0.07, "BEEF-vdW": -0.04, "r²SCAN+rVV10": -0.08, "range": "0.04 eV, of values near zero", "signs": "agree"}, "in_rev-vdW-DF2": {"move_off_the_site_Å": 0.01, "height_over_the_clean_face's_outermost_atoms_Å": -3.72, "nearest_neighbours_Å": {"Rh": [2.71, 2.71, 2.71, 2.71, 2.71, 2.71, 2.71, 2.71, 2.72, 2.72, 2.72, 2.72]}, "bader_charge_e": -0.27, "largest_move_of_a_film_atom_Å": 0.03, "it_and_its_neighbours_Å": "Pt 0.00 0.00 -3.72; Rh -1.92 1.92 -3.72; Rh 1.92 1.92 -3.72; Rh -1.92 -1.92 -3.72; Rh 1.92 -1.92 -3.72; Rh -1.91 0.00 -1.80; Rh 1.91 0.00 -1.80; Rh 0.00 -1.91 -1.80; Rh 0.00 1.91 -1.80; Rh 0.00 -1.91 -5.66; Rh 1.91 0.00 -5.66; Rh -1.91 0.00 -5.66; Rh 0.00 1.91 -5.66"}}], "run_times": ["rev-vdW-DF2 single points on a crystal at several volumes in VASP, 2 runs (1 atoms): 353 to 361 s each on 16 vCPUs (AMD EPYC, Intel Xeon).", "RPBE single points on a crystal at several volumes in VASP, 2 runs (1 atoms): 21 to 28 s each on 16 vCPUs (AMD EPYC, Intel Xeon).", "BEEF-vdW single points on a crystal at several volumes in VASP, 2 runs (1 atoms): 242 to 467 s each on 16 vCPUs (AMD EPYC, Intel Xeon).", "r²SCAN+rVV10 single points on a crystal at several volumes in VASP, 2 runs (1 atoms): 82 to 132 s each on 16 vCPUs (AMD EPYC).", "a search with the learned potential PET-MAD, 4 runs (48 atoms): 43 to 50 s each on 16 vCPUs (AMD EPYC).", "rev-vdW-DF2 relaxation of a slab in VASP, with the learned potential PET-MAD choosing the steps, 5 runs (48 atoms): 626 to 1,309 s each on 16 vCPUs (AMD EPYC).", "rev-vdW-DF2 single point on a slab in VASP, with Bader's charges by critic2, 4 runs (48 atoms): 882 to 1,003 s each on 16 vCPUs (AMD EPYC).", "RPBE, BEEF-vdW and r²SCAN+rVV10 single points on a slab in VASP, 4 runs (48 atoms): 2,823 to 4,822 s each on 16 vCPUs (AMD EPYC, Intel Xeon).", "rev-vdW-DF2 test for spin in VASP, 4 runs (48 atoms): 1,260 to 4,755 s each on 16 vCPUs (AMD EPYC, Intel Xeon)."]}